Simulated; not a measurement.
{"formula": "YBi(BO3)2", "space_group": "R-3", "property": "large polarons", "method": {"name": "r²SCAN, by Fröhlich's model and Feynman's solution of it, from the band masses, the Born charges and the vibrations at Γ", "program": "dft", "known_error": "In our tests on six simple semiconductors and halides, the electrons' coupling lay within 20% of the value that follows from measurements in five (listed by Devreese, arXiv:cond-mat/0004497) and was half of it in CuCl (whose measured phonon we took from memory), and holes, edges of d or f bands and compounds of Pb, Bi or Po weren't tested."}, "notes": ["Spin–orbit coupling is left out. Where an edge is made of the levels of Bi, other than s levels, it can change that carrier's mass severalfold, and the other values change with the mass.", "Masses are in electron masses, at the polar phonons' energy from each band edge, and α is the Fröhlich coupling. The model leaves out short-range forces, which can trap a carrier whatever its α.", "Here k is in the reciprocal vectors of the cell that is given.", "The remaining notes are on the crystal's structure and ground state.", "With spin–orbit coupling a gap in r²SCAN is usually too narrow, so it needn't be nearer the real one than the gap without."], "structure": {"cell": {"a": 5.052, "c": 16.888}, "sites": [["Y", "3a", 0, 0, 0], ["Bi", "3b", 0, 0, 0.5], ["B", "6c", 0, 0, 0.2512], ["O", "18f", 0.0155, 0.2802, 0.7485]], "relaxed_in": "r²SCAN", "starting_structure": "a calculated one, made by putting other elements into a structure from the Materials Project or the Crystallography Open Database and relaxing it with the learned potential PET-OMat"}, "values": {"electron_frohlich_coupling": 3.68, "electron_polaron_binding_meV": 215, "electron_polaron_mass_m_e": 2.5, "hole_frohlich_coupling": 5.0, "hole_polaron_binding_meV": 298, "hole_polaron_mass_m_e": 8.1, "mean_longitudinal_polar_phonon_meV": 55}, "ground_state": {"method": "r²SCAN", "program": "dft", "energy_above_hull_meV_per_atom": 23, "magnetic_order": "none"}, "notes_on_the_results": {"notes": ["ε∞ is 3.82 and ε₀ is 20.7, and 1/ε∞ − 1/ε₀, as a mean over directions, is 0.214. The longitudinal polar modes that screen most lie between 18 and 164 meV. One mean stands for them only roughly.", "Electrons, at the zone-boundary point k = (0.5, 0, 0.5): the conductivity mass is 1.0, and α uses ⟨√m⟩² = 1.1. Summed over the polar modes, α is 3.68, and with a mean phonon of 55 meV the length √(ħ/2mω) is 8.0 Å. The polaron is bound by 215 meV, and its mass is 2.5.", "Holes, at a point near k = (0.2, 0.14, 0.53): the conductivity mass is 1.9, and α uses ⟨√m⟩² = 2.0. Summed over the polar modes, α is 5.00, and with a mean phonon of 55 meV the length √(ħ/2mω) is 5.9 Å. The polaron is bound by 298 meV, and its mass is 8.1. So heavy a carrier, with so short a length, may really be a small polaron, which this model doesn't describe. At 0.28 Å⁻¹ from this edge the band is still within 0.04 eV of it, where even the heaviest fitted mass would put it 0.12 eV away. So the band is flatter along that way than the model takes it to be, or has another valley there, and these carriers' values are rough.", "The remaining notes are on the crystal's structure and ground state.", "Without spin–orbit coupling, a wide gap in r²SCAN of an oxide of Bi is typically within about 10% of the measured edge of absorption."]}, "run_times": {"this_property": ["r²SCAN DFPT Γ-point phonons, permittivity and Born charges with their ground state (10 atoms, 81 k-points, further k-points of its own for the field's response): 17 s on 16 vCPUs (AMD EPYC).", "r²SCAN single point with band energies, 2 runs (10 atoms, 81 k-points): 8 s (bands at 189 k-points) and 12 s (bands at 393 k-points) on 16 vCPUs (AMD EPYC).", "r²SCAN single point with band energies (10 atoms, 81 k-points, bands at 1 k-point): 4 s on 4 vCPUs (AMD EPYC).", "Together these used 10 vCPU-minutes."]}}